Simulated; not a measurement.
{"formula": "CeRu2Ge2", "space_group": "I4/mmm", "property": "a calculation that gave no result", "of": {"calculation": "magnetocrystalline anisotropy", "settings": {"functional": "r2SCAN", "self-consistent": false}}, "method": {"name": "magnetocrystalline anisotropy, for the crystal as relaxed in r²SCAN", "program": "dft"}, "notes": ["The remaining notes are on the crystal's structure and ground state.", "r²SCAN leaves the 4f electron of trivalent Ce at the Fermi level, which can make an insulator a metal. A partly filled 4f shell has several states in r²SCAN, and a calculation can end in one that is up to 0.1 eV per atom above the lowest.", "r²SCAN can give a metal moments that are too large, or that the real one lacks, and can choose the wrong order."], "structure": {"cell": {"a": 4.283, "c": 9.952}, "sites": [["Ce", "2a", 0, 0, 0], ["Ru", "4d", 0, 0.5, 0.25], ["Ge", "4e", 0, 0, 0.3662]], "relaxed_in": "r²SCAN", "starting_structure": "a calculated one from the Materials Project"}, "ground_state": {"method": "r²SCAN", "program": "dft", "energy_above_hull_meV_per_atom": 0, "magnetic_order": "ferromagnetic"}, "notes_on_the_results": {"notes": ["The anisotropy is not settled, since the spins' response to spin–orbit coupling could not be solved."]}, "run_times": {"this_calculation": ["r²SCAN single point with force-theorem magnetic anisotropy, stopped by an error (5 atoms, 432 k-points, spin-polarised): 23 s on 16 vCPUs (AMD EPYC)."]}}